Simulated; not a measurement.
{"formula": "MgCd3", "space_group": "P6_3/mmc", "property": "Seebeck coefficient against doping and temperature", "of": {"carriers": "holes"}, "method": {"name": "Boltzmann equation at a constant relaxation time, on r²SCAN's bands with spin–orbit coupling", "program": "The DFT code and BoltzTraP2 26.3.1", "known_error": "In our tests on six undoped semimetals at 300 K, it had the wrong sign in four, and missed the measured coefficients by 9 to 177 μV/K. In later tests with the DFT code on ScAs and WSi₂, whose bands overlap by over 1 eV, it had the right signs, and missed their small coefficients by up to 7 μV/K. Our only test on a doped crystal whose bands overlap by over 0.1 eV in r²SCAN was Cu₃SbSe₄, which is really a semiconductor, and there it missed measured coefficients by up to 340 μV/K."}, "notes": ["Each mass is that of one parabolic band with as many holes and the same conductivity or Seebeck coefficient. Those are of the holes alone, and count the undoped crystal's own among them.", "The values without an axis are for grains of all orientations side by side.", "While one sign of carrier conducts, the coefficient depends on how the relaxation time changes with energy, and not on its length. The second set of values has scattering in proportion to the density of states, which in doped crystals missed measurements by more, nearly always falling short, and sometimes had the wrong sign. Among undoped semimetals it had the measured sign in CoSi, NbP, NbAs, TaAs and ScAs, but on r²SCAN's bands not in Fe₂VAl.", "Doping only moves the Fermi level in the static crystal's bands, which is crude at 10²¹ per cm³. Phonon drag and polarons are left out, and whether the crystal can be so doped or so heated isn't calculated."], "caution": "Some of these results are doubtful; see the notes after them.", "values": {"seebeck_coefficient_microvolt_per_K": null}, "structure": {"cell": {"a": 6.308, "c": 4.879}, "sites": [["Mg", "2c", "1/3", "2/3", 0.25], ["Cd", "6h", 0.833, 0.666, 0.25]], "relaxed_in": "r²SCAN", "starting_structure": "a measured one from the Crystallography Open Database"}, "ground_state": {"method": "r²SCAN", "program": "dft", "energy_above_hull_meV_per_atom": 0, "magnetic_order": "none"}, "notes_on_the_results": {"notes": ["The interpolation misses further points by about 14 meV, which is more than our check allows. So the figures are only a guide, and aren't counted as this crystal's values.", "The undoped crystal's own electrons and holes change the coefficient by 10 μV/K or more up to 10²⁰ per cm³ at 300 K, up to 10²¹ at 600 K and up to 10²¹ at 900 K, and the second set's often at heavier doping and lower temperature too. Those values, of which some even have their sign reversed, hang on the overlap, and on giving electrons and holes the same relaxation time. r²SCAN can close a real gap.", "The bands have an overlap of 1.88 eV, against an overlap of 1.83 eV without spin–orbit coupling. A narrow gap or an overlap can change much with the method, and these results with it.", "Within 0.3 eV of their top, the valence bands have maxima at a point near k = (0.49, 0.03, 0.08) (10 valleys), at a point near k = (0.21, 0.21, 0) (6 valleys, 0.02 eV lower) and at a point near k = (0.5, 0, 0.1) (6 valleys, 0.24 eV lower). Here k is in the reciprocal axes of the conventional cell. Valleys with a barrier of under 15 meV between them count as one.", "BoltzTraP2 interpolated the bands from 686 k-points that symmetry leaves distinct, and misses further points in and around the overlap by about 14 meV.", "If the real crystal has a gap, even HSE06 may leave it too narrow or closed, since the structure was relaxed without one, which can move the bonds that set it.", "The undoped values hang on the overlap, and the coefficient above all on the assumption that electrons and holes have the same relaxation time. At 900 K the two sets disagree even in its sign, so the bands alone don't settle it.", "The highest power factor is sought among the dopings of 10¹⁷ to 10²¹ per cm³ that give the coefficient the carriers' own sign, and leave the Fermi level within 0.5 eV of the overlap. At 600 and 900 K it is still rising at one of those limits. At 300 K there is no such doping. At 600 and 900 K its coefficient is under 100 μV/K in size, so the carriers' own conduction of heat would leave a poor thermoelectric."]}, "run_times": {"this_property": ["r²SCAN+SOC single point with band energies, 4 runs (8 atoms, 441 k-points): from 16 s (bands at 35 k-points) to 50 s (bands at 262 k-points) on 16 vCPUs (AMD EPYC), summing to 2.4 min.", "BoltzTraP2, band interpolation and Boltzmann transport (8 atoms, 12 bands, 686 irreducible k-points): 34 s on 4 vCPUs (AMD EPYC).", "BoltzTraP2, band interpolation and search for valleys (8 atoms, 12 bands, 686 irreducible k-points): 32 s on 4 vCPUs (AMD EPYC).", "Together these used 43 vCPU-minutes."]}}